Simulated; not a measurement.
{"formula": "LiSbS2", "space_group": "R-3", "property": "surface energy and band edges", "of": {"face": "(1 3 -4 4)", "termination": "SbS0.333333 (out of LiSbS2), with LiS1.66667 (out of LiSbS2) at 1.67 Å and LiSbS2 at 1.91 Å beneath it as cut"}, "method": {"name": "r²SCAN on a slab", "program": "dft"}, "notes": ["The cut isn't flat, but goes round some atoms.", "The slab is bare and stoichiometric. A learned potential (PET-OMat) chose its cut and starting positions, from which r²SCAN relaxed it, with its middle held.", "The values leave out spin–orbit coupling.", "The remaining notes are on the crystal's structure and ground state.", "A real form can lie above another if it is made at high pressure or temperature. DFT can also misrank two forms, as r²SCAN puts rutile above anatase, and hcp Co above bcc.", "The gap in r²SCAN is typically 20 to 30% too narrow, by our tests."], "caution": "Some of these results are doubtful; see the notes after them.", "structure": {"cell": {"a": 14.029, "c": 9.398}, "sites": [["Li", "18f", 0.0124, 0.4222, 0.1747], ["Sb", "18f", 0.0515, 0.8788, 0.8169], ["S", "18f", 0.0054, 0.5796, 0.338], ["S", "18f", 0.0477, 0.8714, 0.3168]], "relaxed_in": "r²SCAN", "starting_structure": "a calculated one from the Materials Project", "slab": {"atoms": 144, "thickness_A": 11.6, "surface_cell": {"a": 16.5, "b": 16.89, "gamma": 96.1}}}, "values": {"surface_energy_J_per_m2": null, "ionisation_energy_eV": null, "electron_affinity_eV": null}, "ground_state": {"method": "r²SCAN", "program": "dft", "energy_above_hull_meV_per_atom": 16, "magnetic_order": "none"}, "notes_on_the_results": {"notes": ["More than 3.5 Å below the face, neighbouring atoms move 0.6 Å against each other as the slab relaxes, so it may no longer be a piece of this crystal. So its figures are unreliable, and none is given as a value.", "The cut breaks 6.5 Li–S (2.61 to 2.88 Å) and 1.4 Sb–S (2.47 to 2.57 Å) bonds per nm², besides 7.2 Sb–S (3.06 to 3.22 Å) and 1.4 Li–S (3.06 Å) contacts, for the two new faces together.", "The remaining notes are on the crystal's structure and ground state.", "The crystal lies 16 meV per atom above another structure of this formula, one from our own calculations in space group Pnma."], "on_the_method": {"known_error": "None applies, since it gives no value."}}, "run_times": {"this_property": ["The learned potential PET-OMat, first guess at the structure, which DFT may not use (24 atoms): 11 s on 4 vCPUs (AMD EPYC).", "The learned potential PET-OMat, screening and relaxations of candidate slabs, 5 runs: from 7 s (at most 128 atoms) to 4.9 min (at most 128 atoms, 13 faces) on 16 vCPUs, summing to 16 min.", "r²SCAN relaxation in a fixed cell, 10 runs (cell with vacuum): from 16 s (48 atoms, 4 k-points, 6 steps) to 5.2 min (144 atoms, 9 k-points, 9 steps) on 16 vCPUs (AMD EPYC), summing to 14 min.", "r²SCAN single point, 16 runs: from 8 s (24 atoms, 27 k-points) to 10 min (144 atoms, 16 k-points, cell with vacuum) on 16 vCPUs, summing to 27 min.", "r²SCAN single point (24 atoms, 36 k-points): 58 s on 4 vCPUs (Intel Xeon).", "r²SCAN single point with band energies, 4 runs (cell with vacuum): from 2.8 min (144 atoms, 3 k-points, bands at 11 k-points) to 6.2 min (216 atoms, 4 k-points, bands at 14 k-points) on 16 vCPUs, summing to 16 min.", "r²SCAN single point with band energies (24 atoms, 3×3×3 k-mesh, bands at 1 k-point): 9 s on 4 vCPUs (AMD EPYC).", "HSE06 single point with band energies (24 atoms, 3×3×3 k-mesh, bands at 3 k-points): 33 s on 16 vCPUs (AMD EPYC).", "HSE06 single point, 3 runs (cell with vacuum): from 38 s (48 atoms, 4 k-points) to 3.7 min (144 atoms, 1 k-point) on 16 vCPUs (AMD EPYC), summing to 7.0 min.", "Together these used 21 vCPU-hours.", "These runs were for 5 cuts of its faces together."]}}